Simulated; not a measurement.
{"material": "amorphous La₀.₇Be₀.₃O₁.₃₅ on SiGe", "family": "amorphous insulators on silicon, germanium and other cubic channels", "design": {"channel": "SiGe", "host": "La", "guest": "Be", "share": 0.3, "nitrogen": 0}, "what": "one cell of amorphous La₀.₇Be₀.₃O₁.₃₅", "formula": "Be13La30O58", "method": "Quenched from the melt with the learned potential PET-MAD, which also gave the vibrations, and relaxed with its cell in r²SCAN (our DFT code). The gap with vibrations is from one snapshot, so its difference from the gap at rest is noisy. A gap is at Γ. It passes over one filled level for every 20 anions, and up to as many empty ones that are spread over fewer than ten atoms. The optical permittivity is from r²SCAN in VASP.", "check_against_measurements": {"summary": "This method failed its check, against internal photoemission from one group on 12 channels and photoemission from seven groups on silicon. Between channels, a change in the insulator's conduction edge over the channel's valence edge was 0.68 eV off (root mean square), where 0.5 was allowed and predicting no change gives 0.70. A change of insulator was 0.69 eV off for electrons, against 0.64, and 0.87 for holes, against 0.92. Without silica, both were about twice as far off as predicting no change. Against internal photoemission, the conduction edges of insulators other than silica lay 0.5 eV too low on silicon, on average, and 0.5 eV too high on germanium. Barriers for holes were 0.7 eV too high on average, and Al₂O₃'s and HfO₂'s on silicon 0.9 to 2.3 eV too high. Nine of the alloy channels weren't compared, SiGe among them. The channel's gap, which the barrier for electrons subtracts, is unchecked, as are the density, the permittivity and the bonds.", "properties": {}}, "caveats": ["By our own rule, a cell is partly crystallised if its cations' strongest Bragg peak is over half a perfect crystal's. Glassy ones have 0.15 to 0.4 of it, and some lie between.", "The hybrid's gaps of these glasses can miss those of real films by about 2 eV either way. Silica's is 9.9 eV against a measured 8.9 (Afanas'ev and Stesmans, 2000)."], "quench_ps": 15.0, "partly_crystallised": false, "density_g_cm3": 5.775, "optical_permittivity_zz": 4.018, "gap_ev": {"r2scan": 4.138, "hse06": 5.193, "dielectric_dependent_pbe0": 5.924, "dielectric_dependent_pbe0_with_vibrations": 5.715}, "cations": {"Be": {"anions_around": 3.538, "median_bond_angstrom": 1.607}, "La": {"anions_around": 6.9, "median_bond_angstrom": 2.489}}, "largest_force_left_ev_angstrom": 0.057, "structure_from_learned_potential": {"lattice_angstrom": [[11.419, 0.0, 0.0], [0.0, 11.419, 0.0], [0.0, 0.0, 11.419]], "sites_fractional": [["Be", 0.7855, 0.4655, 0.2301], ["La", 0.042, 0.4143, 0.2262], ["La", 0.8214, 0.552, 0.9498], ["O", 0.7033, 0.531, 0.1418], ["La", 0.8809, 0.2187, 0.421], ["O", 0.9473, 0.7664, 0.1774], ["O", 0.7995, 0.3327, 0.247], ["La", 0.7733, 0.8577, 0.9175], ["O", 0.2002, 0.3708, 0.9119], ["La", 0.024, 0.9652, 0.5365], ["O", 0.0438, 0.1168, 0.6634], ["Be", 0.311, 0.0942, 0.5527], ["La", 0.8065, 0.1177, 0.7171], ["O", 0.1743, 0.5528, 0.3577], ["O", 0.6761, 0.0143, 0.8414], ["La", 0.0297, 0.0085, 0.8761], ["O", 0.4851, 0.4004, 0.8249], ["La", 0.5537, 0.3785, 0.0252], ["Be", 0.1833, 0.9544, 0.1677], ["Be", 0.1167, 0.4794, 0.9808], ["La", 0.0639, 0.7265, 0.3533], ["La", 0.5132, 0.7178, 0.0473], ["O", 0.245, 0.3277, 0.2059], ["O", 0.859, 0.0229, 0.0151], ["O", 0.459, 0.0455, 0.831], ["O", 0.9042, 0.9026, 0.7261], ["O", 0.4091, 0.8828, 0.0172], ["La", 0.5295, 0.6125, 0.472], ["Be", 0.257, 0.8601, 0.5676], ["O", 0.5987, 0.1902, 0.7046], ["La", 0.3926, 0.222, 0.7898], ["La", 0.7578, 0.7155, 0.2641], ["Be", 0.5727, 0.042, 0.7483], ["O", 0.2239, 0.0719, 0.228], ["La", 0.2207, 0.4176, 0.5079], ["O", 0.7329, 0.6373, 0.4593], ["Be", 0.5644, 0.7027, 0.7816], ["Be", 0.5269, 0.8423, 0.5793], ["O", 0.8413, 0.3061, 0.6186], ["La", 0.3772, 0.8733, 0.3289], ["O", 0.9633, 0.702, 0.544], ["O", 0.4375, 0.7089, 0.832], ["Be", 0.3253, 0.6928, 0.6082], ["O", 0.3926, 0.0817, 0.4507], ["O", 0.8665, 0.52, 0.7475], ["O", 0.2673, 0.2102, 0.616], ["O", 0.0933, 0.9728, 0.0721], ["La", 0.3305, 0.8895, 0.8196], ["La", 0.8935, 0.508, 0.5204], ["O", 0.7644, 0.108, 0.2832], ["O", 0.0277, 0.3614, 0.4251], ["O", 0.6433, 0.2173, 0.1147], ["La", 0.0138, 0.3638, 0.7784], ["La", 0.8454, 0.2334, 0.0428], ["La", 0.2028, 0.209, 0.0369], ["O", 0.8121, 0.0478, 0.5294], ["O", 0.2219, 0.7565, 0.6622], ["La", 0.0364, 0.6942, 0.7394], ["Be", 0.1791, 0.1166, 0.6905], ["O", 0.1516, 0.5432, 0.1038], ["O", 0.5686, 0.9618, 0.6336], ["O", 0.6116, 0.4262, 0.5163], ["O", 0.2093, 0.1112, 0.8321], ["O", 0.3563, 0.5637, 0.6052], ["O", 0.6568, 0.6804, 0.8803], ["O", 0.4912, 0.022, 0.2411], ["O", 0.9824, 0.4179, 0.0008], ["La", 0.6645, 0.3862, 0.7089], ["O", 0.1854, 0.8572, 0.4498], ["Be", 0.1009, 0.1263, 0.2628], ["Be", 0.6917, 0.2263, 0.2472], ["O", 0.0904, 0.4868, 0.6342], ["La", 0.5418, 0.0398, 0.039], ["O", 0.0277, 0.2021, 0.1742], ["La", 0.3934, 0.1996, 0.2814], ["O", 0.5912, 0.842, 0.4426], ["O", 0.4151, 0.5366, 0.0309], ["O", 0.9262, 0.7243, 0.9221], ["La", 0.1002, 0.7413, 0.0409], ["O", 0.1419, 0.8405, 0.8665], ["O", 0.5958, 0.2499, 0.3528], ["La", 0.3262, 0.5247, 0.2196], ["O", 0.1261, 0.5788, 0.8816], ["O", 0.4269, 0.4077, 0.3753], ["O", 0.0271, 0.0756, 0.3635], ["O", 0.459, 0.6837, 0.2702], ["La", 0.9044, 0.9747, 0.2058], ["O", 0.2469, 0.9927, 0.6227], ["O", 0.4098, 0.2112, 0.0232], ["Be", 0.5492, 0.3594, 0.4184], ["O", 0.3924, 0.7994, 0.5455], ["O", 0.5901, 0.7277, 0.6513], ["La", 0.612, 0.0486, 0.439], ["O", 0.8716, 0.8518, 0.3813], ["O", 0.7252, 0.3664, 0.9178], ["O", 0.2093, 0.8274, 0.2099], ["La", 0.7729, 0.8109, 0.5637], ["O", 0.6782, 0.8348, 0.103], ["O", 0.884, 0.5419, 0.2933], ["La", 0.3263, 0.5359, 0.8325], ["O", 0.9355, 0.1991, 0.8661]]}, "structure_after_r2scan": {"lattice_angstrom": [[11.525, -0.395, -0.141], [-0.395, 11.654, -0.039], [-0.141, -0.039, 11.173]], "sites_fractional": [["Be", 0.7854, 0.479, 0.219], ["La", 0.0294, 0.4247, 0.2339], ["La", 0.8188, 0.5528, 0.9366], ["O", 0.704, 0.5388, 0.1286], ["La", 0.8783, 0.2202, 0.4345], ["O", 0.9463, 0.7928, 0.1641], ["O", 0.7993, 0.3511, 0.2465], ["La", 0.7841, 0.8576, 0.9179], ["O", 0.1983, 0.4048, 0.0048], ["La", 0.0497, 0.9862, 0.5267], ["O", 0.0338, 0.1442, 0.6551], ["Be", 0.3007, 0.0596, 0.552], ["La", 0.8126, 0.1111, 0.7286], ["O", 0.1808, 0.5505, 0.3575], ["O", 0.6756, 0.0024, 0.8435], ["La", 0.0521, 0.0177, 0.856], ["O", 0.4735, 0.3707, 0.8207], ["La", 0.5533, 0.3697, 0.0276], ["Be", 0.1903, 0.9779, 0.166], ["Be", 0.1009, 0.497, 0.9957], ["La", 0.0636, 0.718, 0.3463], ["La", 0.5155, 0.7009, 0.0394], ["O", 0.2043, 0.3065, 0.2989], ["O", 0.8777, 0.024, 0.0031], ["O", 0.4609, 0.0523, 0.8598], ["O", 0.9152, 0.9042, 0.7149], ["O", 0.4161, 0.8588, 0.015], ["La", 0.5209, 0.6071, 0.4568], ["Be", 0.2545, 0.8328, 0.5683], ["O", 0.597, 0.1637, 0.6866], ["La", 0.3924, 0.1958, 0.7536], ["La", 0.7712, 0.7291, 0.2398], ["Be", 0.5657, 0.0298, 0.7643], ["O", 0.2148, 0.0937, 0.2308], ["La", 0.2136, 0.4, 0.4962], ["O", 0.7186, 0.6591, 0.4256], ["Be", 0.5662, 0.6908, 0.774], ["Be", 0.5217, 0.8284, 0.5836], ["O", 0.8257, 0.2948, 0.6332], ["La", 0.3778, 0.8622, 0.327], ["O", 0.9548, 0.6872, 0.534], ["O", 0.4384, 0.6847, 0.8223], ["Be", 0.3236, 0.6668, 0.6019], ["O", 0.3884, 0.0514, 0.4559], ["O", 0.8669, 0.5266, 0.7261], ["O", 0.2576, 0.1801, 0.583], ["O", 0.114, 0.9908, 0.0536], ["La", 0.3516, 0.8688, 0.8095], ["La", 0.8453, 0.5173, 0.5025], ["O", 0.7881, 0.1245, 0.2623], ["O", 0.0022, 0.393, 0.4559], ["O", 0.6438, 0.214, 0.1112], ["La", 0.9951, 0.372, 0.7714], ["La", 0.8475, 0.2371, 0.044], ["La", 0.1972, 0.2157, 0.0375], ["O", 0.7944, 0.0444, 0.5347], ["O", 0.2229, 0.7234, 0.658], ["La", 0.0318, 0.7036, 0.7328], ["Be", 0.16, 0.2054, 0.6856], ["O", 0.129, 0.5802, 0.1171], ["O", 0.5208, 0.9397, 0.6643], ["O", 0.6339, 0.4381, 0.5066], ["O", 0.2056, 0.159, 0.8258], ["O", 0.3526, 0.5416, 0.5951], ["O", 0.6602, 0.6767, 0.8765], ["O", 0.485, 0.0195, 0.2455], ["O", 0.9651, 0.4325, 0.011], ["La", 0.6568, 0.3668, 0.706], ["O", 0.1821, 0.8456, 0.4504], ["Be", 0.1224, 0.1848, 0.2798], ["Be", 0.699, 0.2274, 0.2456], ["O", 0.1802, 0.3507, 0.701], ["La", 0.556, 0.0189, 0.0571], ["O", 0.0274, 0.2187, 0.1678], ["La", 0.3934, 0.1954, 0.293], ["O", 0.5867, 0.8592, 0.4541], ["O", 0.421, 0.5205, 0.0261], ["O", 0.9289, 0.7257, 0.9142], ["La", 0.1058, 0.7645, 0.0376], ["O", 0.151, 0.8482, 0.8526], ["O", 0.6131, 0.2454, 0.3618], ["La", 0.3143, 0.5026, 0.2021], ["O", 0.114, 0.5596, 0.8641], ["O", 0.4539, 0.4069, 0.3531], ["O", 0.0381, 0.1186, 0.3762], ["O", 0.4417, 0.6701, 0.2605], ["La", 0.9363, 0.0021, 0.2043], ["O", 0.2537, 0.9592, 0.6318], ["O", 0.3919, 0.2499, 0.0913], ["Be", 0.5722, 0.3642, 0.404], ["O", 0.3895, 0.7716, 0.5365], ["O", 0.5947, 0.7225, 0.6434], ["La", 0.5924, 0.0559, 0.4757], ["O", 0.9073, 0.8728, 0.3864], ["O", 0.7259, 0.3612, 0.9045], ["O", 0.2042, 0.8548, 0.2098], ["La", 0.78, 0.8234, 0.5466], ["O", 0.6727, 0.8439, 0.0953], ["O", 0.8855, 0.5605, 0.2826], ["La", 0.3132, 0.5049, 0.8307], ["O", 0.9488, 0.2103, 0.8723]]}, "run_times": ["r²SCAN and HSE06 on the channel's crystal in our DFT code (8 atoms): 40 s on 16 vCPUs (AMD EPYC).", "melt, quench and vibrations of the glass with PET-MAD, 6 runs (101 atoms): 2,463 to 2,629 s each on 4 vCPUs (AMD EPYC).", "r²SCAN relaxation of the glass in our DFT code, 6 runs (101 atoms): 337 to 591 s each on 16 vCPUs (AMD EPYC, Intel Xeon).", "levels of the glass in our DFT code, once with HSE06 and twice with dielectric-dependent PBE0, 6 runs (101 atoms): 236 to 787 s each on 16 vCPUs (AMD EPYC, Intel Xeon).", "melt and quench of the insulator on the channel with PET-MAD, 10 runs (219 atoms): 1,237 to 3,216 s each on 16 vCPUs (AMD EPYC).", "r²SCAN relaxation of the stack in our DFT code, 10 runs (219 atoms): 175 to 739 s each on 16 vCPUs (AMD EPYC, Intel Xeon)."]}